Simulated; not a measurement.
{"formula": "TlAsTe2", "space_group": "R3m", "property": "electric field gradients and quadrupole couplings", "method": {"name": "r²SCAN+rVV10", "program": "dft", "known_error": "In our tests on 74 crystals, 83 quadrupole couplings of various elements lay typically 10% from the measured ones, and within 25% four times in five, though small ones can be far off."}, "notes": ["The gradients are for atoms at rest. Vzz is the tensor's principal value of largest size. A coupling is the size of eQVzz/h, for the isotope's tabulated quadrupole moment Q (Stone, IAEA, INDC(NDS)-0833, 2021). A site's number counts its element's sites in the structure's order.", "Spin–orbit coupling is left out, which can move the gradients at and beside Tl and Te. In our tests it moved some heavy elements' by next to nothing, and Bi's in Bi₂Se₃ by over half.", "We haven't compared a gradient at Tl with measurement, so the known error doesn't cover it.", "The remaining notes are on the crystal's structure and ground state.", "With spin–orbit coupling a gap in r²SCAN+rVV10 is usually too narrow, so it needn't be nearer the real one than the gap without."], "caution": "The crystal's structure or ground state is in some doubt; see the notes after the results.", "values": {"sites": {"Tl": {"Vzz_1e21_V_per_m2": -9.33, "asymmetry": 0.0}, "As": {"Vzz_1e21_V_per_m2": -0.47, "asymmetry": 0.0, "Vzz_axis": "along c", "isotope": "75As", "quadrupole_coupling_size_MHz": 3.53, "highest_NQR_line_MHz": 1.77}, "Te1": {"Vzz_1e21_V_per_m2": 0.43, "asymmetry": 0.0}, "Te2": {"Vzz_1e21_V_per_m2": -2.97, "asymmetry": 0.0}}}, "structure": {"cell": {"a": 4.17, "c": 24.237}, "sites": [["Tl", "3a", 0, 0, 0], ["As", "3a", 0, 0, 0.1698], ["Te", "3a", 0, 0, 0.5715], ["Te", "3a", 0, 0, 0.7708]], "relaxed_in": "r²SCAN+rVV10", "starting_structure": "a calculated one from the Alexandria database"}, "ground_state": {"method": "r²SCAN+rVV10", "program": "dft", "energy_above_hull_meV_per_atom": 23, "magnetic_order": "none"}, "notes_on_the_results": {"notes": ["By Löwdin's projections, As's p orbital along the axis of Vzz holds 0.98 electrons, and the two across it 0.98 each on average. These counts move charge from anions to cations, so they compare only between sites with like neighbours, and to about 0.03 electron. In our tests an imbalance of under 0.2 electron followed the gradient poorly.", "The remaining notes are on the crystal's structure and ground state.", "Another structure of this formula, one built by analogy with a form of TlSbTe₂, in space group R-3m, lies 6 meV per atom below the crystal.", "In r²SCAN+rVV10, a gap as narrow as this crystal's is often half the real one, or less."]}, "run_times": {"this_property": ["r²SCAN+rVV10 single point with electric field gradients (4 atoms, 392 k-points): 18 s on 4 vCPUs (Intel Xeon).", "r²SCAN+rVV10 single point (4 atoms, 392 k-points): 22 s on 4 vCPUs (Intel Xeon).", "Together these used 2.7 vCPU-minutes."]}}